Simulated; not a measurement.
{"formula": "Ag2NCl3", "space_group": "C2/m", "property": "electric field gradients and quadrupole couplings", "method": {"name": "r²SCAN+rVV10", "program": "dft", "known_error": "In our tests on 74 crystals, 83 quadrupole couplings of various elements lay typically 10% from the measured ones, and within 25% four times in five, though small ones can be far off."}, "notes": ["The gradients are for atoms at rest. Vzz is the tensor's principal value of largest size. A coupling is the size of eQVzz/h, for the isotope's tabulated quadrupole moment Q (Stone, IAEA, INDC(NDS)-0833, 2021). A site's number counts its element's sites in the structure's order.", "The remaining notes are on the crystal's structure and ground state.", "r²SCAN+rVV10 puts Cu's and Ag's filled d levels too high, so such a compound's gap is typically 1 to 2 eV too narrow, and can close."], "caution": "Some of these results are doubtful; see the notes after them.", "structure": {"cell": {"a": 12.175, "b": 5.692, "c": 7.9, "beta": 96.79}, "sites": [["Ag", "4i", 0.1374, 0, 0.4231], ["Ag", "4i", 0.2604, 0, 0.8458], ["N", "4i", 0.4552, 0, 0.0019], ["Cl", "4i", 0.0599, 0, 0.7096], ["Cl", "4i", 0.1901, 0, 0.1266], ["Cl", "4i", 0.3375, 0, 0.5667]], "relaxed_in": "r²SCAN+rVV10", "starting_structure": "a calculated one from the Alexandria database"}, "values": {"sites": {"Ag1": {"Vzz_1e21_V_per_m2": -5.79, "asymmetry": 0.16}, "Ag2": {"Vzz_1e21_V_per_m2": 4.54, "asymmetry": 0.23}, "N": {"Vzz_1e21_V_per_m2": -10.5, "asymmetry": 0.0, "isotope": "14N", "quadrupole_coupling_size_MHz": 5.18, "highest_NQR_line_MHz": 3.89}, "Cl1": {"Vzz_1e21_V_per_m2": 16.9, "asymmetry": 0.86, "Vzz_axis": "towards a neighbouring Ag", "isotope": "35Cl", "quadrupole_coupling_size_MHz": 33.5, "highest_NQR_line_MHz": 18.7}, "Cl2": {"Vzz_1e21_V_per_m2": 19.0, "asymmetry": 0.52, "Vzz_axis": "towards a neighbouring Ag", "isotope": "35Cl", "quadrupole_coupling_size_MHz": 37.6, "highest_NQR_line_MHz": 19.6}, "Cl3": {"Vzz_1e21_V_per_m2": -5.24, "asymmetry": 0.36, "Vzz_axis": "along b", "isotope": "35Cl", "quadrupole_coupling_size_MHz": 10.4, "highest_NQR_line_MHz": 5.29}}}, "ground_state": {"method": "r²SCAN+rVV10", "program": "dft", "energy_above_hull_meV_per_atom": 36, "magnetic_order": "none"}, "notes_on_the_results": {"notes": ["By Löwdin's projections, Cl1's p orbital along the axis of Vzz holds 1.66 electrons, and the two across it 1.91 each on average; Cl2's p orbital along the axis of Vzz holds 1.66 electrons, and the two across it 1.94 each on average; Cl3's p orbital along the axis of Vzz holds 1.91 electrons, and the two across it 1.82 each on average. These counts move charge from anions to cations, so they compare only between sites with like neighbours, and to about 0.03 electron. In our tests such counts followed large changes of a gradient, but not always those of about 10%.", "Where the asymmetry is near 1, Vzz's sign and axis say little.", "The remaining notes are on the crystal's structure and ground state.", "The crystal's relaxation began in space group P-1 with 12 atoms in the primitive cell, and ended within 0.03 Å of the higher symmetry of space group C2/m.", "The crystal's strongest bonds, judged by their lengths, formed layers before its relaxation, and now form a three-dimensional network."]}, "run_times": {"this_property": ["r²SCAN+rVV10 single point with electric field gradients (12 atoms, 160 k-points): 15 s on 16 vCPUs (Intel Xeon).", "r²SCAN+rVV10 single point (12 atoms, 160 k-points): 14 s on 16 vCPUs (AMD EPYC).", "Together these used 7.7 vCPU-minutes."]}}